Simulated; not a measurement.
{"formula": "NbW3", "space_group": "P4/mmm", "property": "relaxed structure and formation energy", "method": {"name": "r²SCAN", "program": "dft", "known_error": "On alloys and other crystals with few anions or none in our tests, it missed measured formation enthalpies by 0.05 eV per atom and volumes by 1.5% on average. Its competing phases and elements may have used any of our builds. Put on one zero, their energies agreed within 0.13 meV per atom in nine of ten, but about one magnetic run in fifty ended in another state."}, "notes": ["A learned potential took the relaxation's first steps, and DFT finished it. No distortion of lower symmetry was looked for, except any that an order of spins or orbitals brings, so the crystal may be unstable against one.", "The values with spin–orbit coupling rest on a further run, with no atom moved. All the others leave it out.", "The hull is built from a list of measured and predicted phases of these elements, in the same method. Most of those were relaxed by a learned potential and then loosely by DFT, which in a few left the potential's cell as it was.", "In our tests the cohesive energies of 22 transition metals missed by 0.4 eV per atom on average, and a compound carries its elements' errors in proportion.", "The states at the Fermi level are averaged over about 0.1 eV.", "A label such as W1 counts that element's sites, in the structure's order.", "The formation energy is relative to bcc Nb and bcc W."], "values": {"formation_energy_eV_per_atom": -0.052, "energy_above_hull_meV_per_atom": 10, "cohesive_energy_eV_per_atom": 7.64, "band_gap_eV": 0.0, "states_at_fermi_level_per_eV_per_atom": 0.37, "unenhanced_sommerfeld_coefficient_mJ_per_K2_per_mol_of_atoms": 0.88, "density_g_per_cm3": 16.39, "volume_Å3_per_atom": 16.32, "magnetic_order": "none", "formation_energy_with_spin_orbit_eV_per_atom": -0.044, "band_gap_with_spin_orbit_eV": 0.0, "states_at_fermi_level_with_spin_orbit_per_eV_per_atom": 0.37, "dimensions_of_bonding": 3, "is_polar": false, "nearest_neighbours_Å": {"Nb–W": 2.77, "W–W": 2.77}, "neighbours": {"Nb": "12 W (8 at 2.77 and 4 at 3.20 Å) and 2 Nb at 3.19 Å", "W1": "10 W (8 at 2.77 and 2 at 3.19 Å) and 4 Nb at 3.20 Å", "W2": "4 Nb at 2.77 Å and 10 W (4 at 2.77, 2 at 3.19 and 4 at 3.20 Å)"}, "lowest_mixture_of_other_formulas": [{"formula": "NbW2", "space_group": "I4/mmm", "share_of_atoms": 0.5, "formation_energy_eV_per_atom": -0.06, "structure_is_from": "Alexandria"}, {"formula": "NbW5", "space_group": "Cmmm", "share_of_atoms": 0.5, "formation_energy_eV_per_atom": -0.05, "structure_is_from": "Alexandria"}], "energy_above_that_mixture_meV_per_atom": 3}, "structure": {"cell": {"a": 4.52, "c": 3.195}, "sites": [["Nb", "1a", 0, 0, 0], ["W", "1c", 0.5, 0.5, 0], ["W", "2e", 0, 0.5, 0.5]], "relaxed_in": "r²SCAN", "before_relaxation": {"source": "a calculated one from the Alexandria database", "space_group": "P4/mmm", "cell": {"a": 4.549, "c": 3.203}, "sites": [["Nb", "1a", 0, 0, 0], ["W", "1c", 0.5, 0.5, 0], ["W", "2e", 0, 0.5, 0.5]]}}, "notes_on_the_results": {"notes": ["The crystal lies 10 meV per atom above another structure of this formula, one built by analogy with a form of TaW₃, in space group Fm-3m. That structure has a formation energy of −0.062 eV per atom and 16.3 Å³ per atom, and is listed with 4 atoms in its primitive cell. On its own mesh of k-points, that structure's gap is zero in r²SCAN.", "No lower state came from starting with parallel spins."]}, "run_times": {"relaxation_and_ground_state": ["The learned potential PET-MAD, first guess at the structure, which DFT may not use (4 atoms): 11 s on 4 vCPUs (AMD EPYC).", "r²SCAN single point, 4 runs (4 atoms): from 8 s (504 k-points, light settings) to 15 s (175 k-points, spin-polarised) on 4 vCPUs (Intel Xeon), summing to 43 s.", "r²SCAN relaxation (4 atoms, 512 k-points, 7 steps): 12 s on 4 vCPUs (Intel Xeon).", "r²SCAN relaxation (4 atoms, 3,146 k-points, 5 steps): 13 s on 16 vCPUs (Intel Xeon).", "r²SCAN single point with band energies (4 atoms, 648 k-points, bands at 312 k-points): 12 s on 4 vCPUs (Intel Xeon).", "r²SCAN single point with density of states (4 atoms, 2,662 k-points): 19 s on 4 vCPUs (Intel Xeon).", "r²SCAN+SOC single point with density of states (4 atoms, 2,662 k-points): 19 s on 16 vCPUs (Intel Xeon).", "Together these used 15 vCPU-minutes."]}}